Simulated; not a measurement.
{"property": "adsorption energy", "adsorbate": "Hacac", "adsorbate_name": "acetylacetone (enol)", "adsorbate_formula": "C5H8O2", "surface": "a free monolayer of WSe₂", "series": ["Adsorption of Hacac on layered materials, changing the material"], "definition": "The energy of the slab with one adsorbate, less those of the relaxed clean slab and the free adsorbate, so that a negative one means binding. It has no zero-point, thermal or spin–orbit term.", "method": "Plane-wave PAW DFT, with a dipole correction and Gaussian smearing of 0.01 eV, extrapolated to none. r²SCAN+rVV10 relaxed the slabs at a cutoff of 570 eV with a shifted 2×2 mesh. rev-vdW-DF2, RPBE-D3, HSE06-D3 and ωB97M-V are self-consistent single points on those structures, at 510 eV (570 for ωB97M-V). D3 is the dftd3 library's, with zero damping for RPBE and Becke–Johnson damping for HSE06. The free adsorbate is in a box, at Γ, relaxed from a conformer that the learned potential OrbMol chose. The DFT code's cutoffs are the middle of a smooth edge, and its single points have its search for lower electronic states. The slab's runs have no spin, and that with the adsorbate was tested for a magnetic state.", "slab": "The sheet has the bulk crystal's lattice, and one atom is held so that it can't drift. Its cell has 32 Se and 16 W, and one adsorbate on one side, which is 0.66 per nm².", "search": "The learned potential PET-MAD with D3 and another learned potential proposed poses from 240 starts and 48 further moves. DFT took a few steps in 10 trials, and went on to relax 4. The search was for the whole molecule, and didn't look for its reactions, whose products may lie much lower. Starts were put in contact, so a barrier may lie between the gas and a structure here.", "known_errors": "Against 9 measured energies of hydrocarbons, N₂ and CO on graphite or graphene, r²SCAN+rVV10 passed our check. It missed them by 0.01 eV on average (3% of their mean), and changes between like cases by 0.02 eV (7%). The other methods' errors in the energies were 6% in rev-vdW-DF2 and 6% in RPBE-D3. No other layered crystal was checked, so this case counts as unchecked. In 76 adsorptions of molecules on silicon and, less often, its oxide and nitride, mostly weak ones, the mean differences from our values corrected to CCSD(T) were 8% (0.05 eV) for r²SCAN+rVV10, 10% for rev-vdW-DF2, 12% for ωB97M-V, 15% for RPBE-D3 and 17% for HSE06-D3. In 70 random cases, two searches that were at least as thorough as this one differed by over 0.05 eV in five (by up to 1.2 eV, or about 50%), and in a sixth only one of them found a minimum with the molecule whole. So a lower structure is missed in a few per cent or more. In 25 cases, 1.3 to 2 times the area moved the energy by 0.02 eV on average (1%), and 0.19 at most. In 27 cases on nine crystalline faces, a slab half as thick again moved it by 0.01 eV on average (1%) and 0.08 at most, but on rutile TiO₂(110) the thickness moved it by up to 0.3 eV (12%).", "adsorption_energy_eV": {"r²SCAN+rVV10": -0.53, "rev-vdW-DF2": -0.47, "RPBE-D3": -0.58, "HSE06-D3": -0.74, "ωB97M-V": -0.64}, "agreement": "The 5 functionals agree on the sign. They span 0.27 eV, or 51% of r²SCAN+rVV10's value.", "log10_of_the_desorption_rate_per_s": {"about": "Only an estimate, which takes the binding energy for the barrier. Its prefactor of 1e16 per second is assumed, and could be off by two or three powers of ten. Each 0.1 eV of error in the energy is about another, and r²SCAN+rVV10 mostly binds too strongly, so the true rate is probably higher, and may lie outside the range. A reaction may come first.", "150 °C": {"r²SCAN+rVV10": 10, "range_over_the_functionals": [7, 10]}, "300 °C": {"r²SCAN+rVV10": 11, "range_over_the_functionals": [9, 12]}}, "in_r²SCAN+rVV10": {"geometry": {"about": "A bond here is a distance within 0.4 Å of the sum of two covalent radii, or 0.3 Å with H.", "binding": "No atom of it is within bonding distance of the surface, and it has no ordinary hydrogen bond.", "pair_that_comes_nearest_to_a_bond_ang": {"adsorbate H to surface Se": 2.98}, "height_of_its_lowest_O_over_the_outermost_Se_ang": 3.08, "largest_move_in_the_slab_but_for_H_ang": {"W": 0.01}, "shortest_distance_to_its_periodic_images_ang": 6.84}, "parts_of_the_energy_eV": {"straining_the_slab": 0.0, "straining_the_adsorbate": 0.01, "joining_the_two_in_those_shapes": -0.54}, "rVV10's_term_within_the_whole_eV": -0.37, "bader_charges_e": {"net_on_the_adsorbate's_atoms": -0.02}, "dipole_of_the_free_adsorbate_debye": 3.12, "shift_of_the_vacuum_level_on_adsorption_eV": -0.21, "structure": {"about": "In Å, from the slab's nearest atom, with z along the outward normal.", "cell_ang": [[13.2, 0.0, 0.0], [-6.6, 11.431, 0.0], [0.0, 0.0, 24.0]], "adsorbate": ["C -5.98 -1.19 3.45", "C -4.63 -0.55 3.29", "O -4.55 0.69 3.08", "C -3.46 -1.36 3.39", "C -2.21 -0.79 3.33", "C -0.94 -1.53 3.50", "O -2.07 0.51 3.14", "H -6.12 -1.97 2.69", "H -6.76 -0.44 3.35", "H -6.04 -1.67 4.42", "H -3.55 -2.43 3.56", "H -0.40 -1.15 4.37", "H -1.11 -2.60 3.62", "H -0.30 -1.37 2.63", "H -3.03 0.86 3.06"], "nearest_atoms_of_the_slab": ["Se 0.00 0.00 0.00", "Se -4.94 -2.86 0.00", "Se -3.30 -0.01 -0.01", "Se -1.65 -2.86 0.00", "Se -6.59 0.00 0.00", "Se -8.24 -2.86 0.01", "Se 1.65 -2.86 0.01", "Se -4.95 2.85 0.01", "Se -1.65 2.85 0.01", "W 0.00 -1.91 -1.66"]}}, "orbital_levels_from_the_vacuum_eV": {"about": "A thin slab's edges differ from a thick crystal's, and may be those of either face. An empty level within 1.2 eV of the vacuum is left out.", "r²SCAN+rVV10": {"clean_slab_over_the_whole_zone": {"highest_filled": -5.35, "lowest_empty": -3.65}, "free_adsorbate": {"highest_filled": -6.14, "lowest_empty": -2.11}, "clean_slab_on_the_mesh": {"highest_filled": -5.4, "lowest_empty": -3.58}, "with_the_adsorbate_on_the_mesh": {"highest_filled": -5.19, "lowest_empty": -3.36, "shares_of_those_on_the_adsorbate": [0.0, 0.0]}}, "HSE06": {"clean_slab_over_the_whole_zone": {"highest_filled": -5.48, "lowest_empty": -3.44}, "free_adsorbate": {"highest_filled": -6.67, "lowest_empty": -1.78}, "clean_slab_on_the_mesh": {"highest_filled": -5.54, "lowest_empty": -3.36}, "with_the_adsorbate_on_the_mesh": {"highest_filled": -5.33, "lowest_empty": -3.15, "shares_of_those_on_the_adsorbate": [0.0, 0.0]}}}, "runs_below": "They are those on the slab with its adsorbate, and any that ran out of memory. The references' had like inputs, and are left out with their warnings. The first steps were stopped after six on purpose, which the DFT code can call a failure.", "run_times": ["relaxations with a learned potential, and not DFT (63 atoms): 47 s on one shared H100.", "search for poses with the learned potential PET-MAD-S 1.6.0 and D3 (63 atoms): 793 s on 16 vCPUs (AMD EPYC).", "r²SCAN+rVV10 first steps from several poses in the DFT code, 3 runs (63 atoms): 605 to 1,042 s each on 8 vCPUs (AMD EPYC).", "r²SCAN+rVV10 relaxation, 4 runs (63 atoms): 199 to 670 s each on 8 vCPUs (AMD EPYC).", "r²SCAN+rVV10 single point, 2 runs (63 atoms): 569 to 789 s each on 16 vCPUs (AMD EPYC).", "rev-vdW-DF2 and RPBE single points (63 atoms): 146 s on 8 vCPUs (AMD EPYC).", "HSE06 single point (63 atoms): 24 s on one H200.", "ωB97M-V single point (63 atoms): 70 s on one H100."]}